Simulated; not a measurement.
{"formula": "Ca3GaO", "space_group": "Pm-3m", "property": "surface energy and work function", "of": {"face": "(1 1 0)", "terminations": ["2 Ca, with CaGaO at 1.70 Å beneath it as cut", "CaGaO, with 2 Ca at 1.70 Å beneath it as cut"]}, "method": {"name": "r²SCAN on a slab", "program": "dft", "known_error": "In our r²SCAN tests on four faces of Fe and Ni, work functions were 0.25 to 1.0 eV too low, and Fe's mean surface energy matched measurement; other magnets' are untested."}, "notes": ["The slab was started in the crystal's magnetic order, and no other was tried at the face.", "The surface stress is rough: in our test on one face of a metal, it went from 0.8 to 1.9 N/m with the mesh and the thickness.", "The cut breaks 18.8 Ca–Ga (3.36 to 3.40 Å) and 6.3 Ca–O (2.41 Å) bonds per nm², for the two new faces together.", "The slab's two sides differ, so its energy and stress are their means, and any pair of numbers is in the order of the terminations.", "The slab is bare and stoichiometric. A learned potential (PET-OMat) chose its cut and starting positions, from which r²SCAN relaxed it, with its middle held. A reconstruction may have been missed, and no other thickness was tried.", "The remaining notes are on the crystal's structure and ground state.", "r²SCAN can give a metal moments that are too large, or that the real one lacks, and can choose the wrong order."], "caution": "The crystal's structure or ground state is in some doubt; see the notes after the results.", "values": {"mean_surface_energy_J_per_m2": 1.04, "work_function_eV": [2.75, 2.95], "mean_tensile_surface_stress_averaged_over_directions_N_per_m": 0.4, "outer_atoms_move_out_from_slab_middle_A": [{"Ca": -0.08}, {"Ca": 0.21, "O": -0.2, "Ga": -0.27}]}, "structure": {"cell": {"a": 4.772}, "sites": [["Ca", "3c", 0, 0.5, 0.5], ["Ga", "1a", 0, 0, 0], ["O", "1b", 0.5, 0.5, 0.5]], "relaxed_in": "r²SCAN", "starting_structure": "a calculated one, made by putting other elements into a structure from the Materials Project or the Crystallography Open Database and relaxing it with the learned potential PET-OMat", "slab": {"atoms": 80, "thickness_A": 13.6, "surface_cell": {"a": 6.8, "b": 18.78, "gamma": 90.0}}}, "ground_state": {"method": "r²SCAN", "program": "dft", "energy_above_hull_meV_per_atom": 14, "magnetic_order": "antiferromagnetic"}, "notes_on_the_results": {"notes": ["Another cut of this face gives 1.05 J/m², as the mean of its two sides.", "The remaining notes are on the crystal's structure and ground state.", "In its magnetic order, a distortion strains the crystal by up to 1.7%, which is averaged out in the structure that is given."]}, "run_times": {"this_property": ["The learned potential PET-OMat, first guess at the structure, which DFT may not use (20 atoms): 8 s on 4 vCPUs (Intel Xeon).", "The learned potential PET-OMat, screening and relaxations of candidate slabs, 4 runs: from 39 s (at most 96 atoms, 1 face) to 88 s (at most 96 atoms, 5 faces) on 16 vCPUs, summing to 4.5 min.", "r²SCAN relaxation in a fixed cell, 5 runs (spin-polarised, cell with vacuum): from 73 s (20 atoms, 64 k-points, 5 steps) to 25 min (60 atoms, 16 k-points, 5 steps) on 16 vCPUs, summing to 48 min.", "r²SCAN single point, 8 runs (spin-polarised): from 44 s (20 atoms, 576 k-points) to 15 min (60 atoms, 36 k-points, cell with vacuum) on 16 vCPUs, summing to 42 min.", "Together these used 25 vCPU-hours.", "These runs were for 5 cuts of its faces together."]}}